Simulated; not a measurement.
{"material": "amorphous B₅₃Mg₄₇ oxynitride with 29% N", "nominal_atomic_percent": {"B": 25.18, "Mg": 22.33, "N": 15.22, "O": 37.27}, "how_its_cells_were_made": "The learned potential PET-MAD-S 1.6 cooled 6 melts of about 100 atoms (starting temperature 2700 to 3300 K) at 74 to 91 K/ps, with its pressure corrected to DFT's, to 45% of their starting temperature, and then to 300 K in a few ps. VASP, in r²SCAN+rVV10 without spin, then relaxed each glass's atoms and volume at 0 K. Springs kept the hot anions from pairing. So fast a quench leaves more disorder than a real glass has, and the composition may really crystallise or unmix.", "caution": "Some of these results are doubtful; see the notes after them.", "cells": 6, "density": {"method": "The volume that VASP's r²SCAN+rVV10 gave after the learned potential's quench.", "known_error": "It was 4% from the measured density (root mean square) in 45 oxide glasses and dense films.", "g_per_cm3": 2.52}, "thermal_conductivity": {"method": "Calculated by the harmonic theory of Allen and Feldman, in r²SCAN+rVV10 without spin, by our plane-wave PAW DFT code. That relaxed each cell's atoms again at its volume, to 0.003 eV/Å, and found its force constants by perturbation theory, at 500 eV and Γ. They were interpolated to 4×4×4 wavevectors, with the long-ranged forces of the Born charges. A mode's diffusivity sums its couplings to the others by the heat flux, and we gave that sum's delta function a Gaussian's standard deviation of 1.5 to 1.6 meV, which is four spacings of the lower half of the modes. The modes have Bose–Einstein statistics, and the structure is frozen at every temperature. Anharmonicity, the long free paths of sound waves, any electrons' heat and a film's interfaces are left out.", "known_error": "It usually reads low, and it failed its check on films. For about 55 bulk oxide glasses at room temperature, it gave a median 0.8 of the measured value, and 0.65 to 1.1 for eight in ten. About a quarter of those were measured as diffusivities, which we multiplied by our own heat capacities. For 19 oxide and nitride films the median was 0.8 too, but that range was 0.5 to 1.6, and it predicted the changes between one laboratory's films no better than assuming none. In–Zn and In–Ga–Zn oxides read 0.45 to 0.75, and no oxide of Hf or Zr could be checked. Other temperatures are nearly unchecked, and the cold values can be much lower still, as Si₃N₄'s was at 100 K.", "numerical_tests": "In tests on three to fourteen oxide cells each, other k-points, a higher cutoff or HSE06 moved the value at 300 K by under 2%. Twice the atoms moved Al₂O₃'s by 2%, and SiO₂'s by −1 ± 8%. VASP's force constants, with our own sum, agreed within 3% in two cells.", "cautions": ["Some of these results are doubtful; see the notes after them."], "at_300_k_w_per_m_k": 0.957, "its_standard_error_over_the_cells": 0.01, "by_cell_at_300_k_w_per_m_k": {"1": 0.918, "2": 0.952, "3": 0.936, "4": 0.958, "5": 1.02, "6": 0.963}, "thermal_diffusivity_at_300_k_mm2_per_s": 0.42, "by_temperature_w_per_m_k": {"100 K": 0.476, "150 K": 0.675, "200 K": 0.806, "250 K": 0.895, "300 K": 0.957, "400 K": 1.04, "500 K": 1.09, "600 K": 1.13}, "notes_on_the_results": {"cautions": ["In cell 6, halving or doubling the Gaussian changes the value at 100 K by 11%."]}}, "minimum_thermal_conductivity": {"method": "Cahill and Pohl's formula, for comparison, with the speeds of sound from Voigt's averages of VASP's r²SCAN+rVV10 elastic constants. For those a learned potential proposed how the ions follow a strain.", "known_error": "For about 75 oxides and nitrides, the value at 300 K was a median 1.0 times the measured one, and 0.7 to 1.6 for eight in ten. Such cells' Young's moduli average about a fifth under the measured ones, so the speeds are probably a tenth low.", "longitudinal_and_transverse_speeds_km_per_s": [7.18, 3.73], "at_300_k_w_per_m_k": 1.3, "at_high_temperature_w_per_m_k": 1.7}, "thermodynamics": {"method": "Our harmonic sums over the same r²SCAN+rVV10 modes of our DFT code, at constant volume.", "known_error": "They weren't checked against measurements. They leave out anharmonicity, expansion, the glass transition and the configurational entropy.", "heat_capacity_j_per_g_k": {"100 K": 0.303, "150 K": 0.496, "200 K": 0.66, "250 K": 0.795, "300 K": 0.906, "400 K": 1.07, "500 K": 1.19, "600 K": 1.27}, "vibrational_entropy_at_300_k_j_per_k_and_mole_of_atoms": 13.3, "zero_point_energy_mev_per_atom": 108.0}, "vibrations": {"method": "Our sums over the same harmonic r²SCAN+rVV10 modes and Allen–Feldman diffusivities of our DFT code, with the cells pooled. A participation ratio is 1 where all atoms share a mode's energy equally.", "known_error": "They weren't checked against measurements. In four cells of various glasses, VASP's wavenumbers agreed within about 5 cm⁻¹ (root mean square). So small a cell describes the lowest band poorly, and overstates a localised mode's participation ratio.", "columns": ["per cent of the modes", "their mean diffusivity in mm²/s", "per cent of the conductivity at 300 K", "their mean participation ratio at Γ", "per cent of the infrared intensity at Γ, by the Born charges of every cell"], "by_wavenumber_per_cm": {"0 to 100": [3.6, 0.991, 14.5, 0.34, 0.4], "100 to 200": [12.0, 0.641, 29.8, 0.42, 1.4], "200 to 300": [13.5, 0.503, 24.3, 0.39, 3.7], "300 to 400": [11.9, 0.398, 15.3, 0.38, 6.1], "400 to 500": [10.6, 0.297, 8.8, 0.34, 6.8], "500 to 600": [8.8, 0.169, 3.5, 0.27, 4.9], "600 to 700": [8.2, 0.1, 1.6, 0.23, 3.7], "700 to 800": [7.6, 0.079, 0.9, 0.17, 4.4], "800 to 900": [3.5, 0.077, 0.3, 0.17, 2.9], "900 to 1000": [3.5, 0.058, 0.2, 0.13, 3.6], "1000 to 1100": [2.2, 0.069, 0.1, 0.09, 7.1], "1100 to 1200": [3.5, 0.15, 0.3, 0.11, 14.6], "1200 to 1300": [3.6, 0.16, 0.2, 0.11, 11.9], "1300 to 1400": [4.0, 0.203, 0.2, 0.12, 15.1], "1400 to 1500": [2.4, 0.218, 0.1, 0.08, 7.3], "1500 to 1600": [0.3, 0.091, 0.0, 0.03, 1.0], "1700 to 1800": [0.1, 0.065, 0.0, 0.02, 1.0], "1800 to 1900": [0.4, 0.042, 0.0, 0.02, 3.0], "1900 to 2000": [0.2, 0.06, 0.0, 0.02, 1.2]}}, "dielectric_response": {"method": "Perturbation theory in r²SCAN+rVV10 by our DFT code, on a shifted 2×2×2 mesh, with the ions' part from the harmonic modes at Γ. One soft mode can dominate that part in a cell, so these are medians over every cell.", "known_error": "These weren't themselves checked against measurements. In 356 oxide cells both constants were a median 2% above those of a method in VASP, whose static constant erred by about 25% against measured oxides. That one was 1.6 to 1.8 times too high for five of nine films with much La or Zr, and only 0.4 to 0.6 of the four highest measured constants, those of Nb₂O₅, SrTa₂O₆, LaLuO₃ and a bismuth borate.", "electronic_dielectric_constant": 2.87, "static_dielectric_constant": 7.55, "mean_born_charges_e": {"B": 1.97, "Mg": 2.03, "N": -2.0, "O": -1.72}}, "notes_on_the_results": {"caution": ["In these cells, as last relaxed in r²SCAN+rVV10 by our DFT code, boron has only two neighbours within 2 Å at 14 of 151 sites. The learned potential's fast quench often leaves such atoms, which a real glass needn't have. In r²SCAN+rVV10, cells with them typically have a harmonic mode at 1,800 to 2,100 cm⁻¹, which cells without them lack."]}, "run_times": ["r²SCAN+rVV10 relaxation, perturbation theory with a field and Allen–Feldman sums in our DFT code, 6 runs (99 to 103 atoms): 327 to 438 s each on 16 vCPUs (AMD EPYC, Intel Xeon)."]}